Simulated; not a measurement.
{"formula": "Cu3Au2Zn6", "space_group": "Imm2", "property": "electric field gradients and quadrupole couplings", "method": {"name": "r²SCAN", "program": "dft", "known_error": "These runs use's own PAW data, which differ from the ground state's."}, "notes": ["The gradients are for atoms at rest. Vzz is the tensor's principal value of largest size. A coupling is the size of eQVzz/h, for the isotope's tabulated quadrupole moment Q (Stone, IAEA, INDC(NDS)-0833, 2021). A site's number counts its element's sites in the structure's order.", "Spin–orbit coupling is left out, which can move the gradients at and beside Au. In our tests it moved some heavy elements' by next to nothing, and Bi's in Bi₂Se₃ by over half."], "structure": {"cell": {"a": 4.117, "b": 10.533, "c": 7.242}, "sites": [["Cu", "2a", 0, 0, 0], ["Cu", "4d", 0, 0.1181, 0.314], ["Au", "4d", 0, 0.3668, 0.3522], ["Zn", "2a", 0, 0, 0.6394], ["Zn", "2b", 0, 0.5, 0.6943], ["Zn", "4d", 0, 0.2494, 0.6718], ["Zn", "4d", 0, 0.3393, 0.9956]], "relaxed_in": "r²SCAN", "starting_structure": "a calculated one from the Alexandria database"}, "values": {"sites": {"Cu1": {"Vzz_1e21_V_per_m2": 1.8, "asymmetry": 0.14, "isotope": "63Cu", "quadrupole_coupling_size_MHz": 9.56, "highest_NQR_line_MHz": 4.8}, "Cu2": {"Vzz_1e21_V_per_m2": -3.6, "asymmetry": 0.32, "isotope": "63Cu", "quadrupole_coupling_size_MHz": 19.1, "highest_NQR_line_MHz": 9.73}, "Au": {"Vzz_1e21_V_per_m2": -16.0, "asymmetry": 0.41, "Vzz_axis": "at 60° to its shortest bond (to Zn)", "isotope": "197Au", "quadrupole_coupling_size_MHz": 212, "highest_NQR_line_MHz": 109}, "Zn1": {"Vzz_1e21_V_per_m2": 3.09, "asymmetry": 0.28, "isotope": "67Zn", "quadrupole_coupling_size_MHz": 9.12, "highest_NQR_line_MHz": 2.7}, "Zn2": {"Vzz_1e21_V_per_m2": -3.86, "asymmetry": 0.3, "isotope": "67Zn", "quadrupole_coupling_size_MHz": 11.4, "highest_NQR_line_MHz": 3.35}, "Zn3": {"Vzz_1e21_V_per_m2": -0.75, "asymmetry": 0.55, "isotope": "67Zn", "quadrupole_coupling_size_MHz": 2.21, "highest_NQR_line_MHz": 0.63}, "Zn4": {"Vzz_1e21_V_per_m2": 7.24, "asymmetry": 0.34, "isotope": "67Zn", "quadrupole_coupling_size_MHz": 21.4, "highest_NQR_line_MHz": 6.27}}}, "ground_state": {"method": "r²SCAN", "program": "dft", "energy_above_hull_meV_per_atom": 65, "magnetic_order": "none"}, "notes_on_the_results": {"notes": ["By Löwdin's projections in the DFT code, Au's d orbitals hold 9.77 electrons, and dxy + dx²−y² − (dxz + dyz)/2 − dz² is +0.02, with z along the axis of Vzz. These counts move charge from anions to cations, so they compare only between sites with like neighbours, and to about 0.03 electron. A positive imbalance makes Vzz more positive, but uneven p orbitals, which aren't counted, often outweigh it.", "The gradient at Au is less sure than the known error says. Those of linear gold(I) were 11 to 38% too small, and those of square-planar gold(III) up to 1.9 mm/s off, most of all where the measured one is near zero.", "At Cu1, Cu2, Zn1, Zn2, Zn3 and Zn4, a coarser mesh of k-points may change the gradient by up to a quarter, or by 0.04 × 10²¹ V/m² where it is small.", "The remaining notes are on the crystal's structure and ground state.", "The crystal's relaxation began in space group C2 with 11 atoms in the primitive cell, and ended within 0.03 Å of the higher symmetry of space group Imm2."]}, "run_times": {"this_property": ["r²SCAN single point with electric field gradients (11 atoms, 1,300 k-points): 36 s on 16 vCPUs (Intel Xeon).", "r²SCAN single point with electric field gradients on a coarser k-mesh as a check (11 atoms, 540 k-points): 1.7 min on 4 vCPUs (Intel Xeon).", "r²SCAN single point (11 atoms, 540 k-points): 41 s on 16 vCPUs (Intel Xeon).", "Together these used 27 vCPU-minutes."]}}